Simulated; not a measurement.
{"formula": "C15H12Au2Cl6N4", "space_group": "P-1", "property": "Mössbauer parameters", "of": {"nucleus": "197Au"}, "method": {"name": "r²SCAN+rVV10", "program": "dft", "known_error": "Those of linear gold(I) were 11 to 38% too small, and those of square-planar gold(III) up to 1.9 mm/s off, most of all where the measured one is near zero."}, "notes": ["Spin–orbit coupling is left out, which can move the gradients at and beside Au. In our tests it moved some heavy elements' by next to nothing, and Bi's in Bi₂Se₃ by over half."], "caution": "The crystal's structure or ground state is in some doubt; see the notes after the results.", "structure": {"cell": {"a": 10.396, "b": 10.468, "c": 10.703, "alpha": 67.45, "beta": 71.51, "gamma": 78.13}, "sites": [["Au", "2i", 0.0173, 0.1399, 0.0768], ["Au", "2i", 0.3119, 0.3618, 0.1022], ["C", "2i", 0.0095, 0.672, 0.5414], ["C", "2i", 0.0325, 0.4849, 0.2396], ["C", "2i", 0.0622, 0.5443, 0.6272], ["C", "2i", 0.0757, 0.7366, 0.401], ["C", "2i", 0.1861, 0.4774, 0.5702], ["C", "2i", 0.195, 0.6667, 0.3473], ["C", "2i", 0.198, 0.1605, 0.4048], ["C", "2i", 0.2501, 0.5395, 0.4306], ["C", "2i", 0.3712, 0.0787, 0.6287], ["C", "2i", 0.3869, 0.7784, 0.5059], ["C", "2i", 0.4019, 0.1611, 0.4871], ["C", "2i", 0.419, 0.8561, 0.365], ["C", "2i", 0.4622, 0.0731, 0.7011], ["C", "2i", 0.4783, 0.7693, 0.5822], ["C", "2i", 0.4832, 0.7009, 0.7228], ["N", "2i", 0.1098, 0.2879, 0.3775], ["N", "2i", 0.1319, 0.3824, 0.2452], ["N", "2i", 0.3328, 0.1891, 0.3891], ["N", "2i", 0.4034, 0.273, 0.2632], ["H", "2i", 0.0355, 0.5728, 0.1443], ["H", "2i", 0.0362, 0.8351, 0.3363], ["H", "2i", 0.1582, 0.0926, 0.5119], ["H", "2i", 0.2012, 0.109, 0.332], ["H", "2i", 0.2292, 0.3813, 0.6353], ["H", "2i", 0.2477, 0.7124, 0.2377], ["H", "2i", 0.2817, 0.0221, 0.6801], ["H", "2i", 0.2954, 0.725, 0.5567], ["H", "2i", 0.3468, 0.4922, 0.3835], ["H", "2i", 0.3518, 0.864, 0.3026], ["H", "2i", 0.4125, 0.6364, 0.811], ["H", "2i", 0.4404, 0.0134, 0.8124], ["Cl", "2i", 0.0701, 0.8776, 0.6913], ["Cl", "2i", 0.1029, 0.1671, 0.8447], ["Cl", "2i", 0.1968, 0.791, 0.9574], ["Cl", "2i", 0.2075, 0.4597, 0.9259], ["Cl", "2i", 0.2341, 0.0652, 0.1084], ["Cl", "2i", 0.4853, 0.6587, 0.0543]], "relaxed_in": "r²SCAN+rVV10", "starting_structure": "a measured one from the Crystallography Open Database"}, "values": {"sites": {"Au1": {"isomer_shift_mm_per_s": null, "quadrupole_splitting_mm_per_s": 0.19, "Vzz_1e21_V_per_m2": 1.79, "asymmetry": 0.2, "Vzz_axis": "at 87° to its shortest bond (to Cl)"}, "Au2": {"isomer_shift_mm_per_s": null, "quadrupole_splitting_mm_per_s": 0.9, "Vzz_1e21_V_per_m2": 8.47, "asymmetry": 0.1, "Vzz_axis": "at 82° to its shortest bond (to N)"}}}, "ground_state": {"method": "r²SCAN+rVV10", "program": "dft", "energy_above_hull_meV_per_atom": 289, "magnetic_order": "none"}, "notes_on_the_results": {"notes": ["The parameters are for atoms at rest. Velocities are for the γ ray of 77.3 keV. The splitting has the sign of eQVzz, for the ground level's tabulated quadrupole moment Q of +547 mb (Stone, IAEA, INDC(NDS)-0833, 2021). A site's number counts its element's sites in the structure's order.", "At Au1 the isomer shift comes out as +0.60 mm/s.", "At Au2 the isomer shift comes out as +1.25 mm/s.", "By Löwdin's projections in the DFT code, Au1's d orbitals hold 9.23 electrons, and dxy + dx²−y² − (dxz + dyz)/2 − dz² is −0.60, with z along the axis of Vzz; Au2's d orbitals hold 9.13 electrons, and dxy + dx²−y² − (dxz + dyz)/2 − dz² is −0.60, with z along the axis of Vzz. These counts move charge from anions to cations, so they compare only between sites with like neighbours, and to about 0.03 electron. A positive imbalance makes Vzz more positive, but uneven p orbitals, which aren't counted, often outweigh it.", "The isomer shift is against a source in Pt, from the density at the nucleus by a straight line that is fitted to the measured shifts of 12 sites. It misses those by nearly a fifth of their range, so the shift isn't given as a value.", "The remaining notes are on the crystal's structure and ground state.", "In our tests on crystals of molecules, so narrow a gap in r²SCAN+rVV10 was typically 25 to 40% narrower than HSE06's."]}, "run_times": {"this_property": ["r²SCAN+rVV10 single point with electric field gradients (78 atoms, 48 k-points): 68 s on 16 vCPUs (Intel Xeon).", "r²SCAN+rVV10 single point (78 atoms, 48 k-points): 3.0 min on 16 vCPUs (Intel Xeon).", "Together these used 66 vCPU-minutes."]}}